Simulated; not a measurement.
{"formula": "Cs2PbCrBr6", "space_group": "I4/mmm", "property": "band gap", "method": {"name": "HSE06, without phonons or spin–orbit coupling", "program": "dft", "known_error": "In our tests on 44 magnetic insulators of 3d metals, HSE06 missed the measured gap, mostly an edge of absorption, by 0.7 eV on average, and was usually too wide."}, "notes": ["Whether the gap is direct is judged in the zone of the magnetic cell, which is twice as large as the crystal's primitive cell and folds its bands.", "Spin–orbit coupling, which is left out, may narrow or close this gap.", "In our tests on 186 insulators with lead, it took 0.3 eV off the gap in the median, and up to 1.4.", "HSE06 can hold up moments and open a false gap in a compound that is really a metal, as many with one d electron or a mixed valence are.", "HSE06 with spin–orbit coupling isn't set up here for magnets.", "The remaining notes are on the crystal's structure and ground state.", "r²SCAN+U+rVV10 can choose the wrong magnetic order, or give one to a crystal that really has none.", "With a U, an order of the d orbitals can distort a crystal far more than it really does."], "caution": "The crystal's structure or ground state is in some doubt; see the notes after the results.", "structure": {"cell": {"a": 7.976, "c": 10.986}, "sites": [["Cs", "4d", 0, 0.5, 0.25], ["Pb", "2a", 0, 0, 0], ["Cr", "2b", 0, 0, 0.5], ["Br", "4e", 0, 0, 0.2693], ["Br", "8h", 0.2611, 0.2611, 0]], "relaxed_in": "r²SCAN+U+rVV10 (U = 1 eV on Cr)", "starting_structure": "a calculated one from the Alexandria database"}, "values": {"band_gap_eV": 1.22, "gap_type": "indirect", "least_direct_gap_eV": 1.39, "band_gap_with_spin_orbit_eV": null, "sizes_of_the_largest_moments_within_atomic_spheres_μB": {"Cr": 3.54}}, "ground_state": {"method": "r²SCAN+U+rVV10", "program": "dft", "energy_above_hull_meV_per_atom": 34, "band_gap_eV": 0.08, "band_gap_with_spin_orbit_eV": 0.0, "magnetic_order": "antiferromagnetic", "kind_of_order_is_decided_in_this_method": false}, "notes_on_the_results": {"notes": ["The remaining notes are on the crystal's structure and ground state.", "The crystal's relaxation began in space group Fm-3m with 10 atoms in the primitive cell, and didn't keep that symmetry.", "The magnetic order is undecided, since the lowest states are too close to rank with confidence. The spins lie 7.9 Å or more apart and hardly couple, so they would be paramagnetic at all but the lowest temperatures."]}, "run_times": {"this_property": ["HSE06 single point with band energies, 2 runs (20 atoms, 18 k-points, spin-polarised): 44 s (bands at 6 k-points) and 51 s (bands at 5 k-points) on 32 vCPUs (Intel Xeon)."]}}